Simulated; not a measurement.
{"formula": "Na2FeRuO6", "space_group": "P2_1/c", "property": "relaxed structure and formation energy", "method": {"name": "r²SCAN+U (U = 2.5 eV on Fe)", "program": "dft", "known_error": "On oxides and halides with a U in our tests, it missed measured formation enthalpies by 0.03 eV per atom and volumes by 1% on average. Its competing phases and elements may have used any of our builds. Put on one zero, their energies agreed within 0.13 meV per atom in nine of ten, but about one magnetic run in fifty ended in another state."}, "notes": ["A learned potential took the relaxation's first steps, and DFT finished it. No distortion of lower symmetry was looked for, except any that an order of spins or orbitals brings, so the crystal may be unstable against one.", "The hull is built from a list of measured and predicted phases of these elements, in the same method. Most of those were relaxed by a learned potential and then loosely by DFT, which in a few left the potential's cell as it was.", "The energies of the metals with a U, and of O₂, F₂ and Cl₂, each have a shift that is fitted to measured formation enthalpies.", "The states at the Fermi level are averaged over about 0.1 eV.", "A label such as O1 counts that element's sites, in the structure's order.", "The formation energy is relative to bcc Na, Fe's fitted energy, hcp Ru and O₂'s fitted energy.", "Our list of phases has no other structure of this formula, so none was compared.", "The calculation leaves out spin–orbit coupling, which is strong on Ru, and can change or remove the moments, and with them the order and any gap.", "r²SCAN+U can choose the wrong magnetic order, or give one to a crystal that really has none."], "caution": "Some of these results are doubtful; see the notes after them.", "values": {"formation_energy_eV_per_atom": -1.412, "energy_above_hull_meV_per_atom": 101, "band_gap_eV": 0.0, "states_at_fermi_level_per_eV_per_atom": 0.27, "unenhanced_sommerfeld_coefficient_mJ_per_K2_per_mol_of_atoms": 0.63, "density_g_per_cm3": 4.63, "volume_Å3_per_atom": 10.71, "magnetic_order": "ferrimagnetic", "kind_of_order_is_decided_in_this_method": true, "net_moment_μB_per_formula_unit": 4.0, "dimensions_of_bonding": 3, "is_polar": false, "nearest_neighbours_Å": {"Ru–O": 1.87, "Fe–O": 1.99, "Na–O": 2.31}, "neighbours": {"Na": "10 O (8 at 2.31 to 2.61 and 2 at 3.00 to 3.01 Å) [2 more O at 3.23 to 3.24 Å]", "Fe": "6 O (4 at 1.99 and 2 at 2.00 Å) [FeO₆ octahedron]", "Ru": "6 O (2 at 1.87 and 4 at 1.88 Å) [RuO₆ octahedron]", "O1": "1 Ru at 1.87 Å, 1 Fe at 1.99 Å (Ru–O–Fe 156°) and 4 Na (2 at 2.31 to 2.44 and 2 at 3.00 to 3.01 Å)", "O2": "1 Ru at 1.88 Å, 1 Fe at 1.99 Å (Ru–O–Fe 154°) and 3 Na (1 at 2.32, 1 at 2.59 and 1 at 2.61 Å)", "O3": "1 Ru at 1.88 Å, 1 Fe at 2.00 Å (Ru–O–Fe 154°) and 3 Na (1 at 2.33, 1 at 2.59 and 1 at 2.61 Å)"}, "shortest_distances_of_other_pairs_Å": {"Na–Fe": 3.11, "Na–Ru": 3.11, "Na–Na": 3.71, "Fe–Ru": 3.77}, "lowest_mixture_of_other_formulas": [{"formula": "Na2RuO4", "space_group": "P2_1/c", "share_of_atoms": 0.7, "formation_energy_eV_per_atom": -1.553, "structure_is_from": "the Materials Project"}, {"formula": "Fe2O3", "space_group": "R-3c", "share_of_atoms": 0.25, "formation_energy_eV_per_atom": -1.703, "structure_is_from": "the Materials Project"}, {"formula": "O2", "share_of_atoms": 0.05}], "energy_above_that_mixture_meV_per_atom": 101}, "structure": {"cell": {"a": 5.292, "b": 5.365, "c": 9.212, "beta": 125}, "sites": [["Na", "4e", 0.2574, 0.0388, 0.7496], ["Fe", "2a", 0, 0, 0], ["Ru", "2d", 0.5, 0, 0.5], ["O", "4e", 0.183, 0.0148, 0.2577], ["O", "4e", 0.2517, 0.7001, 0.0379], ["O", "4e", 0.3415, 0.2145, 0.0385]], "relaxed_in": "r²SCAN+U (U = 2.5 eV on Fe)", "before_relaxation": {"source": "a calculated one from the Open Quantum Materials Database", "space_group": "P2_1/c", "cell": {"a": 5.289, "b": 5.366, "c": 9.205, "beta": 125}, "sites": [["Na", "4e", 0.258, 0.0412, 0.7495], ["Fe", "2a", 0, 0, 0], ["Ru", "2d", 0.5, 0, 0.5], ["O", "4e", 0.1749, 0.016, 0.2552], ["O", "4e", 0.2501, 0.7004, 0.0408], ["O", "4e", 0.3442, 0.2101, 0.0414]]}}, "notes_on_the_results": {"notes": ["Through its 10 O, Na shares faces with 2 Na, 2 Fe and 2 Ru, edges with 4 Na, 2 Fe and 2 Ru, and corners with 8 Na. Through its 6 O, Fe shares faces with 4 Na, edges with 4 Na, and corners with 6 Ru. Through its 6 O, Ru shares faces with 4 Na, edges with 4 Na, and corners with 6 Fe.", "Occupations of the d shells' natural orbitals, out of 1 for each spin, with U = 2.5 eV on Fe: Fe, majority 0.99 × 3, 0.98, 0.97 and minority 0.24 × 2, 0.14, 0.12, 0.11.", "The electrons with a U may settle in several states, and this is the lowest that a search found in this cell.", "Its electrons could fill whole bands, but these overlap the next by at least 0.78 eV.", "The crystal comes out as a metal with its U, which suits insulators: a U favours moments, and an order of charges or orbitals that would open a gap can be missed."]}, "run_times": {"relaxation_and_ground_state": ["The learned potential PET-OMat, first guess at the structure, which DFT may not use (20 atoms): 16 s on 4 vCPUs (AMD EPYC).", "r²SCAN+U single point (20 atoms, 36 k-points, spin-polarised): 5.0 min on 4 vCPUs (Intel Xeon).", "r²SCAN+U single point, 4 runs (spin-polarised, light settings): from 71 s (20 atoms, 126 k-points) to 8.7 min (40 atoms, 80 k-points) on 16 vCPUs (Intel Xeon), summing to 19 min.", "r²SCAN+U search for the lowest filling of the orbitals, 2 runs (20 atoms, 12 k-points, spin-polarised, light settings): 17 to 24 s each on 4 vCPUs (Intel Xeon).", "r²SCAN+U single point, 5 runs (20 atoms): from 19 s to 64 s (both of those: 24 k-points, spin-polarised, light settings) on 4 vCPUs (Intel Xeon), summing to 2.9 min.", "r²SCAN+U single point, 22 runs (spin-polarised): from 12 s (20 atoms, 160 k-points, light settings) to 5.1 min (40 atoms, 224 k-points) on 16 vCPUs (Intel Xeon), summing to 23 min.", "r²SCAN+U relaxation, 5 runs (spin-polarised): from 65 s (20 atoms, 200 k-points, 5 steps) to 5.7 min (40 atoms, 224 k-points, 4 steps) on 16 vCPUs (Intel Xeon), summing to 15 min.", "r²SCAN+U single point with band energies, 2 runs (20 atoms, 448 k-points, spin-polarised): 50 s (bands at 311 k-points) and 65 s (bands at 21 k-points) on 16 vCPUs (Intel Xeon).", "Together these used 16 vCPU-hours."]}}